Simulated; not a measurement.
{"formula": "SrCuAlS3", "space_group": "P2_1/m", "property": "electric field gradients and quadrupole couplings", "method": {"name": "r²SCAN", "program": "dft", "known_error": "In our tests on 74 crystals, 83 quadrupole couplings of various elements lay typically 10% from the measured ones, and within 25% four times in five, though small ones can be far off."}, "notes": ["The gradients are for atoms at rest. Vzz is the tensor's principal value of largest size. A coupling is the size of eQVzz/h, for the isotope's tabulated quadrupole moment Q (Stone, IAEA, INDC(NDS)-0833, 2021). A site's number counts its element's sites in the structure's order.", "The remaining notes are on the crystal's structure and ground state.", "r²SCAN puts Cu's and Ag's filled d levels too high, so such a compound's gap is typically 0.6 to 1.1 eV too narrow, and can close."], "caution": "Some of these results are doubtful; see the notes after them.", "structure": {"cell": {"a": 7.713, "b": 3.749, "c": 8.392, "beta": 106.39}, "sites": [["Sr", "2e", 0.2043, 0.25, 0.2541], ["Cu", "2e", 0.0737, 0.25, 0.5855], ["Al", "2e", 0.6684, 0.25, 0.15], ["S", "2e", 0.1222, 0.25, 0.8682], ["S", "2e", 0.5486, 0.25, 0.8559], ["S", "2e", 0.7555, 0.25, 0.45]], "relaxed_in": "r²SCAN", "starting_structure": "a calculated one from the Open Quantum Materials Database"}, "values": {"sites": {"Sr": {"Vzz_1e21_V_per_m2": -3.05, "asymmetry": 0.51, "isotope": "87Sr", "quadrupole_coupling_size_MHz": 22.5, "highest_NQR_line_MHz": 3.67}, "Cu": {"Vzz_1e21_V_per_m2": -1.19, "asymmetry": 0.84, "Vzz_axis": "along b", "isotope": "63Cu", "quadrupole_coupling_size_MHz": 6.35, "highest_NQR_line_MHz": 3.52}, "Al": {"Vzz_1e21_V_per_m2": -1.63, "asymmetry": 0.29, "isotope": "27Al", "quadrupole_coupling_size_MHz": 5.79, "highest_NQR_line_MHz": 1.71}, "S1": {"Vzz_1e21_V_per_m2": 2.97, "asymmetry": 0.22, "isotope": "33S", "quadrupole_coupling_size_MHz": 4.99, "highest_NQR_line_MHz": 2.51}, "S2": {"Vzz_1e21_V_per_m2": -2.49, "asymmetry": 0.39, "isotope": "33S", "quadrupole_coupling_size_MHz": 4.18, "highest_NQR_line_MHz": 2.14}, "S3": {"Vzz_1e21_V_per_m2": 4.04, "asymmetry": 0.61, "isotope": "33S", "quadrupole_coupling_size_MHz": 6.78, "highest_NQR_line_MHz": 3.59}}}, "ground_state": {"method": "r²SCAN", "program": "dft", "energy_above_hull_meV_per_atom": 103, "magnetic_order": "none"}, "notes_on_the_results": {"notes": ["By Löwdin's projections, Cu's d orbitals hold 9.80 electrons, and dxy + dx²−y² − (dxz + dyz)/2 − dz² is −0.02, with z along the axis of Vzz. These counts move charge from anions to cations, so they compare only between sites with like neighbours, and to about 0.03 electron. A positive imbalance makes Vzz more positive, but uneven p orbitals, which aren't counted, often outweigh it.", "Where the asymmetry is near 1, Vzz's sign and axis say little."]}, "run_times": {"this_property": ["r²SCAN single point with electric field gradients (12 atoms, 168 k-points): 15 s on 4 vCPUs (AMD EPYC).", "r²SCAN single point (12 atoms, 168 k-points): 21 s on 4 vCPUs (AMD EPYC).", "Together these used 2.4 vCPU-minutes."]}}